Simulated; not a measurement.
{"formula": "C4H5AgN2", "space_group": "P2_1/c", "property": "point defect", "of": {"defect": "C vacancy", "site": ["C", "4e", 0.308, 0.5442, 0.1842]}, "method": {"name": "r²SCAN+rVV10 supercell at one k-point, searched from several starting structures in PBEsol, corrected for its size, and set against HSE06's band edges", "program": "VASP 6.6.1, with our DFT code for the band edges and the permittivity, and pydefect 0.10.1 for the correction"}, "notes": ["Only the nearest neighbours are listed, so longer bonds may be left out.", "The remaining notes are on the crystal's structure and ground state.", "The gap in r²SCAN+rVV10 is typically 20 to 30% too narrow, by our tests."], "caution": "Some of these results are doubtful; see the notes after them.", "values": {"stable_charges": null, "transition_levels": null, "formation_energy_with_fermi_level_at_valence_band_top_eV": null, "formation_energy_with_fermi_level_in_mid_gap_eV": null}, "structure": {"cell": {"a": 7.372, "b": 5.81, "c": 12.807, "beta": 121.6}, "sites": [["Ag", "2a", 0, 0, 0], ["Ag", "2b", 0.5, 0, 0], ["C", "4e", 0.1565, 0.0655, 0.2717], ["C", "4e", 0.2646, 0.5464, 0.8818], ["C", "4e", 0.2666, 0.7368, 0.2443], ["C", "4e", 0.308, 0.5442, 0.1842], ["N", "4e", 0.1581, 0.5724, 0.685], ["N", "4e", 0.3353, 0.746, 0.3643], ["H", "4e", 0.0805, 0.2317, 0.2492], ["H", "4e", 0.1595, 0.4795, 0.1054], ["H", "4e", 0.2975, 0.4918, 0.9704], ["H", "4e", 0.3848, 0.0973, 0.7482], ["H", "4e", 0.4125, 0.598, 0.1517]], "relaxed_in": "r²SCAN+rVV10", "starting_structure": "a measured one from the Crystallography Open Database"}, "ground_state": {"method": "r²SCAN+rVV10", "program": "our DFT code", "energy_above_hull_meV_per_atom": 194, "magnetic_order": "none"}, "notes_on_the_results": {"notes": ["Charges from +2 to −2 were calculated, in a supercell of 96 atoms whose images lie 9.4 Å apart. There, at one mean-value k-point, away from Γ, VASP relaxed 16 defect structures with PBEsol, and then, with r²SCAN+rVV10, the best at each charge that the defect held. A relaxation stops, often at its first step in the second functional, once it is predicted to gain under 4 meV more in the first or 8 meV in the second, and that gain is counted. One that runs out of steps may have up to 50 meV left. The size correction (after Kumagai and Oba) uses a static permittivity taken as 3.3 to 3.9 by axis. In our DFT code's perturbation theory with r²SCAN a polar vibration is too near zero in frequency to fix the permittivity, and that vibration is taken as real and very soft. Of two sites it is on the one that is lowest at a charge of 0, by 0.98 eV in PBEsol. Its other charges were started only there, and on another site its levels may differ. Of the four sites that C has, only three were calculated.", "The band edges are HSE06's, by our DFT code, 4.6 eV apart. Aligned by the mean electrostatic potential, HSE06's valence-band top lies 0.44 eV below r²SCAN+rVV10's, and its conduction-band bottom 0.42 eV above r²SCAN+rVV10's, whose gap is 3.71 eV with the supercell's settings. Unless it is said below, a deep level stays put while those edges move, so its depth changes by that edge's shift.", "The defect's levels aren't settled, since at a charge of +2 and −2 a run didn't finish or didn't settle.", "The study goes on without counting those runs of the defect, so none of the numbers below is settled. That leaves no calculated state at a charge of +2, though one there may be stable. It may lie far lower, so any formation energy below may be far too high, and any charge beyond those that were calculated is a guess. As the Fermi level rises through the gap, the defect's charge goes from 0 to −2. (0/−2) lies 4.25 eV above the valence-band top and 0.33 eV below the conduction-band bottom. It takes more than one electron at once, but there the charge −1 lies 0.04 eV higher, so near that a negative U isn't shown.", "At a charge of 0, one H atom nearby moves 2.1 Å, into the empty site, and then has 1 H at 0.77 Å, while one other H atom moves 1.2 Å, and 4 atoms have between them formed 1 H–H bond of 0.77 Å and 1 C–H bond of 1.08 Å. At a charge of −2, one H atom nearby moves 1.7 Å away from the site, and then has 2 Ag at 1.75 to 1.87 Å, while 2 other H atoms move 1.2 to 1.4 Å, and one C and one H have formed a bond of 1.08 Å.", "Formation energy, not settled: 0.96 eV with the Fermi level in mid-gap (0.96 eV at the valence-band top and 0.31 eV at the conduction-band bottom), with a chemical potential, counted from the element at 0 K, of 0.00 eV for C, in equilibrium with elemental C and solid C₃H₆N₆. By these energies the crystal can't form from H₂ and N₂ at 1000 K and 1 bar (−0.71 eV for H and −1.03 eV for N), so, of the growths that its competing phases allow, the one that needs the least of those gases is taken, whether or not it is the best. These energies put the crystal 194 meV per atom above its competing phases of other formulas, so it is taken as level with them, which narrows the chemical potentials' range or fixes them.", "At a charge of −2 the defect can capture a hole from the valence-band top, which frees 4.21 eV. Its luminescence isn't settled, since its levels aren't, so these numbers are only for information. The atoms then rearrange, by 21.6 amu^½ Å in mass-weighted distance, and give 1.35 eV to phonons, so the emission peaks at 2.86 eV. Of that relaxation, 0.13 eV is the correction for the cell's size, mostly for the ions' polarisation beyond it. The motion and its forces are only those within the cell. An atom moves by 1.5 Å or more, so that distance is too long if a like site lies nearer. By the forces that set off that motion, the phonons' mean energy is 24 meV, and so the Huang–Rhys factor is 56. That makes the band 0.43 eV wide at half its height in the cold, and 0.64 eV at 300 K. The two states' parabolas cross 1.5 eV up, which is the classical barrier to capture without light. Any error in HSE06's gap passes into these energies. This capture is at the level (−1/−2), 4.21 eV above the valence-band top and 0.37 eV below the conduction-band bottom. That isn't among the levels above, since the state at a charge of −1 misses being stable by 0.04 eV where it comes nearest. In that state, with one unpaired electron and 53% of the atoms' spin on two Ag, one H atom nearby moves 2.2 Å, into the empty site, and then has 1 H at 0.76 Å, while one other H atom moves 1.3 Å, and 4 atoms have between them formed 1 H–H bond of 0.76 Å and 1 C–H bond of 1.08 Å.", "At a charge of +2 and −2 at least one starting structure didn't settle, or rearranged the whole cell, and is left out. It didn't settle on every site, so a lower one may have been missed.", "The remaining notes are on the crystal's structure and ground state.", "Its volume ends 7% smaller than in the measured structure from which it began. The calculation leaves out thermal and zero-point expansion."], "on_the_method": {"known_error": "This sort of defect wasn't checked systematically, but donors' levels deeper than 0.1 eV were 0.4 eV from measured ones on average, and anion vacancies' 0.6 eV; formation energies were 0.5 eV off for Schottky and Frenkel pairs, nearly all in halides, and a like calculation of neutral oxygen vacancies was 0.8 eV off."}}, "run_times": {"this_property": ["Our DFT code, r²SCAN single point (48 atoms, 18 k-points): 17 s on 4 vCPUs (AMD EPYC).", "Our DFT code, r²SCAN single point (48 atoms, 90 k-points): 19 s on 16 vCPUs (AMD EPYC).", "Our DFT code, r²SCAN single point with band energies, 2 runs (48 atoms, 18 k-points): 11 s (bands at 26 k-points) and 19 s (bands at 73 k-points) on 16 vCPUs (AMD EPYC).", "Our DFT code, HSE06 single point with band energies (48 atoms, 18 k-points, bands at 3 k-points): 2.9 min on 16 vCPUs (AMD EPYC).", "Our DFT code, r²SCAN single point with band energies (48 atoms, 48 k-points, bands at 4 k-points): 10 s on 16 vCPUs (AMD EPYC).", "Our DFT code, r²SCAN DFPT Γ-point phonons, permittivity and Born charges with their ground state (48 atoms, 18 k-points, further k-points of its own for the field's response): 92 s on 16 vCPUs (AMD EPYC).", "pydefect, finite-size charge corrections, 18 runs: 2 to 4 s each on 4 vCPUs (AMD EPYC), summing to 48 s.", "Its runs, timed or not, include those on the perfect crystal, and any on an element, but not those behind its hull of competing phases."]}}